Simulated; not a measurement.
{"formula": "Cu2MgSiS4", "space_group": "Pmn2_1", "property": "self-trapping of a carrier as a small polaron", "of": {"carrier": "electron"}, "method": {"name": "r²SCAN supercell at one k-point, searched from several distortions in PBEsol, with the carrier's self-interaction avoided by taking its energy from an orbital of the distorted, neutral cell and its forces from a run with a twentieth of it, and corrected for the cell's size", "program": "VASP 6.6.1, with our DFT code for the permittivities, and pydefect 0.10.1 for the correction", "known_error": "In 34 cases in oxides and halides, of which only three were free holes, it agreed with measurement on whether a carrier traps itself."}, "notes": ["A starting distortion around a single atom was calculated for Si and Cu, and for no other element.", "The remaining notes are on the crystal's structure and ground state.", "r²SCAN puts Cu's and Ag's filled d levels too high, so such a compound's gap is typically 0.6 to 1.1 eV too narrow, and can close."], "values": {"trapping_energy_eV": 0.0}, "structure": {"cell": {"a": 7.543, "b": 6.406, "c": 6.17}, "sites": [["Cu", "4b", 0.2479, 0.1766, 0], ["Mg", "2a", 0, 0.3439, 0.4897], ["Si", "2a", 0, 0.678, 0.9919], ["S", "2a", 0, 0.3587, 0.889], ["S", "2a", 0, 0.6953, 0.3389], ["S", "4b", 0.2284, 0.8379, 0.8691]], "relaxed_in": "r²SCAN", "starting_structure": "a measured one from the Crystallography Open Database"}, "ground_state": {"method": "r²SCAN", "program": "our DFT code", "energy_above_hull_meV_per_atom": 2, "magnetic_order": "none"}, "notes_on_the_results": {"notes": ["The supercell has 64 atoms, and its images lie 11.7 Å apart. In that cell, at one mean-value k-point, away from Γ, VASP relaxed two starting distortions with PBEsol, and then with r²SCAN the lowest that stayed localised and the likeliest that didn't. In r²SCAN, at that k-point, the undistorted cell's lowest empty orbital is 36% on Si, 30% on S and 30% on Cu, counting only what lies within spheres about the atoms, which would miss much of it if it is s-like. The electron's level is the energy of the lowest empty orbital of the distorted, neutral cell.", "A localised electron is only metastable, and costs 0.09 eV more than a free one at the conduction-band bottom. So the trapping energy is given as 0, though that cost is within this method's error. Its level lies 0.54 eV below that edge, and the distortion costs 0.63 eV.", "28% of its orbital is on one Si, with 36% in all on three S nearby. The Si's 4 bonds to S, of 2.14 Å, lengthen by between 0.08 and 0.13 Å.", "These energies already include pydefect's correction for the cell's small size, mostly for the ions' polarisation beyond it. It lowers the electron's energy by 0.07 eV and deepens its level by 0.14 eV, but those parts depend on the supercell, and only the totals belong to the crystal. The correction uses a high-frequency permittivity of 5.8 to 6.2 by axis, and a static permittivity of 7.8 to 8.3 by axis."]}, "run_times": {"this_property": ["Our DFT code, r²SCAN single point (16 atoms, 36 k-points): 9 s on 4 vCPUs (AMD EPYC).", "Our DFT code, r²SCAN DFPT Γ-point phonons, permittivity and Born charges with their ground state (16 atoms, 54 k-points, further k-points of its own for the field's response): 63 s on 16 vCPUs (AMD EPYC).", "pydefect, finite-size charge corrections, 2 runs: 2 to 3 s each on 4 vCPUs (AMD EPYC)."]}}